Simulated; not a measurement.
{"material": "amorphous Y₅₆Zr₄₄ oxide", "family": "amorphous high-κ oxides", "design": {"base": "Zr", "second": "Y", "second_percent": 56, "third": null, "third_percent": 0, "fourth": null, "fourth_percent": 0, "nitrogen": 0}, "nominal_atomic_percent": {"O": 63.24, "Y": 20.59, "Zr": 16.18}, "method": "One cell of this glass, which learned potentials quenched from the melt and DFT then relaxed. One cell's values scatter about the glass's. Springs kept the hot anions from pairing. So fast a quench leaves more disorder than a real glass has, and the composition may really crystallise or unmix. VASP then calculated the cells in r²SCAN+rVV10 at one k-point, without spin. A cell counts as relaxed if no force is over 0.15 eV/Å. A learned potential proposes how the ions follow a strain or a field, and directions in which it slides are pinned. That can leave one cell's modulus a fifth too high. The moduli are Voigt's averages, an upper bound. Neighbours are counted within 1.32 times the cation's usual distance to its three nearest anions, and their means are over the cations. The mean bond length averages each kind of bond's median. The formation energy is from the elements' crystals and molecules, whose runs had their own cutoff and k-meshes, with no correction. The electrons' responses are plain r²SCAN's. The spectrum is of independent electrons on a finer mesh, with the empty bands raised by HSE06's shift. Tauc's line is fitted where α is 30,000 to 200,000 per cm, and no gap is given where it ends well below the cells' lowest transitions. The index is at 633 nm, from ε∞ in a finite field, with that spectrum's dispersion.", "check_against_measurements": {"summary": "Against measurements on dense films and bulk glasses of oxides and oxynitrides, this method's mean error, and its root-mean-square error in a change, were: density 1% low and 5% (45 cases); Young's modulus 18% low and 21% (29 cases); index 1% high and 3% (34 cases); dielectric constant κ 3% low and 37% (76 cases); Tauc gap 13% low and 23% (31 cases, and 1 with no value). Over amorphous materials of all sorts, they were 1% high and 2% for 50 bond lengths, and 1% high and 13% for 53 coordination numbers. No formation energy or thermal conductivity was compared.", "properties": {"density": {"bar": "met", "least_change_taken_as_resolved": "12%"}, "Young's modulus": {"bar": "missed, with an error in a change of 21% (23% among films), against a bar of 11% and 64% for predicting no change", "least_change_taken_as_resolved": "26%"}, "refractive index": {"bar": "missed, with an error in a change of 4.1% among films, against a bar of 3.5% and 19% for predicting no change", "least_change_taken_as_resolved": "7%"}, "dielectric constant κ": {"bar": "missed, with an error in a change of 37% (45% among films), against a bar of 15% and 90% for predicting no change", "least_change_taken_as_resolved": "57%"}, "Tauc gap": {"bar": "missed, with an error in a change of 23%, against a bar of 9% and 39% for predicting no change", "least_change_taken_as_resolved": "26%"}, "mean bond length": {"bar": "missed, with an error in a change of 2.7% among films, against a bar of 2% and 22% for predicting no change", "least_change_taken_as_resolved": "4%"}, "mean coordination number": {"bar": "missed, with an error in a change of 13% (15% among films), against a bar of 10% and 69% for predicting no change", "least_change_taken_as_resolved": "17%"}}}, "known_limit": "In the comparison with measurements, five of nine films with much La or Zr had a calculated κ of 1.6 to 1.8 times the measured one, though two of LaLuO₃ had a third too little. So a rise in κ that comes from adding either may not be real.", "atoms_in_the_cell": {"O": 62, "Y": 20, "Zr": 16}, "density_g_per_cm3": 5.206, "youngs_modulus_gpa": 101.723, "mean_coordination": 6.417, "mean_bond_length_angstrom": 2.225, "formation_energy_ev_per_atom": -3.753, "static_dielectric_constant": 22.027, "refractive_index": 2.055, "tauc_gap_ev": 5.206, "bulk_modulus_gpa": 103.029, "shear_modulus_gpa": 38.086, "electronic_dielectric_constant": 4.091, "hse06_gap_between_levels_at_gamma_ev": 4.952, "failures": [], "structure_from_the_learned_potential": {"cubic_cell_side_angstrom": 11.076, "positions_angstrom": {"O": [[7.405, 4.381, 4.346], [5.423, 7.089, 5.951], [3.943, 7.305, 3.745], [0.172, 5.899, 6.481], [8.442, 4.954, 0.651], [1.472, 6.978, 4.678], [3.854, 2.787, 10.039], [3.85, 8.093, 0.293], [0.153, 5.5, 10.701], [6.806, 4.621, 7.721], [9.706, 4.356, 8.458], [6.594, 1.389, 5.057], [10.133, 9.091, 6.469], [6.051, 6.438, 1.567], [9.953, 0.819, 7.537], [0.694, 2.995, 7.282], [1.052, 1.283, 5.074], [10.419, 0.355, 10.068], [9.384, 10.794, 1.505], [6.407, 9.196, 11.062], [4.113, 4.136, 6.683], [4.422, 10.289, 9.288], [3.549, 1.854, 4.683], [1.051, 3.493, 1.491], [3.237, 9.896, 2.802], [4.161, 5.481, 10.864], [3.67, 3.884, 1.883], [6.507, 1.017, 7.916], [8.36, 2.67, 6.331], [1.564, 9.964, 7.803], [2.23, 10.462, 10.811], [7.079, 9.219, 5.908], [9.47, 6.35, 4.551], [6.417, 0.892, 10.967], [6.753, 1.996, 2.42], [9.072, 7.513, 1.439], [6.367, 3.772, 10.178], [8.436, 6.947, 6.949], [7.247, 7.689, 3.715], [0.451, 9.041, 2.106], [4.566, 10.15, 5.248], [0.552, 7.557, 8.481], [10.199, 3.757, 4.844], [2.797, 7.738, 6.946], [9.211, 9.411, 3.821], [7.912, 9.764, 8.5], [0.877, 0.727, 2.082], [1.276, 9.485, 4.834], [1.767, 6.786, 1.865], [5.93, 9.871, 2.766], [9.304, 2.751, 2.324], [4.023, 1.188, 1.721], [7.286, 6.618, 9.678], [9.323, 2.846, 10.536], [2.013, 4.276, 4.625], [3.209, 1.42, 7.305], [4.799, 7.207, 8.891], [10.922, 8.761, 10.651], [9.316, 0.94, 4.668], [2.286, 5.059, 8.761], [1.16, 2.398, 9.926], [10.47, 5.516, 2.396]], "Y": [[2.658, 10.812, 5.976], [8.332, 1.413, 0.843], [5.23, 2.783, 0.744], [10.306, 9.673, 8.64], [3.513, 6.163, 5.657], [2.847, 0.991, 9.371], [7.919, 9.217, 2.029], [4.691, 4.814, 8.895], [6.103, 2.781, 6.728], [10.832, 10.768, 3.664], [2.321, 2.275, 2.781], [4.308, 10.129, 0.933], [2.274, 4.16, 10.878], [3.891, 6.024, 1.885], [8.686, 4.928, 6.292], [2.896, 8.497, 9.135], [6.654, 7.702, 7.688], [8.011, 5.9, 2.648], [5.116, 0.635, 3.645], [7.955, 0.126, 6.491]], "Zr": [[5.522, 8.541, 4.491], [10.486, 2.083, 5.938], [10.531, 2.183, 9.047], [5.695, 7.286, 10.851], [0.87, 8.031, 6.425], [2.091, 8.403, 3.196], [7.985, 4.736, 9.756], [10.271, 3.996, 1.058], [8.722, 8.114, 5.224], [10.958, 7.268, 0.95], [0.385, 10.568, 0.576], [2.555, 2.928, 6.135], [0.409, 5.549, 8.473], [0.242, 5.365, 4.27], [8.018, 2.54, 3.982], [6.37, 10.741, 9.434]]}}, "structure_relaxed_by_dft": {"cubic_cell_side_angstrom": 11.05, "positions_angstrom": {"O": [[7.692, 4.528, 4.248], [5.429, 7.087, 5.931], [4.035, 7.286, 3.728], [0.317, 5.592, 6.615], [8.2, 4.641, 0.549], [1.66, 6.686, 4.567], [3.294, 2.75, 10.187], [3.792, 7.966, 0.352], [0.035, 5.693, 10.76], [6.995, 4.944, 7.518], [9.651, 4.426, 8.527], [6.635, 1.579, 5.167], [10.238, 9.26, 6.228], [6.061, 6.583, 1.557], [9.84, 0.802, 7.586], [0.773, 2.798, 7.505], [1.074, 1.12, 5.28], [0.156, 0.53, 9.845], [9.242, 10.733, 0.885], [6.34, 9.185, 11.016], [4.099, 4.096, 6.748], [4.289, 10.162, 9.225], [3.503, 1.689, 4.718], [0.884, 3.81, 2.063], [3.277, 9.82, 2.86], [4.429, 5.281, 10.95], [3.555, 3.892, 1.9], [6.54, 1.002, 7.938], [8.497, 2.827, 6.419], [1.675, 10.069, 8.023], [2.308, 10.521, 0.014], [7.159, 9.174, 5.814], [10.143, 6.688, 4.581], [6.093, 0.838, 10.958], [6.697, 2.091, 2.515], [8.935, 7.51, 1.188], [6.085, 3.499, 9.506], [8.697, 7.069, 6.778], [7.352, 7.625, 3.663], [0.461, 8.998, 2.176], [4.685, 10.115, 5.296], [0.336, 7.608, 8.295], [10.335, 3.727, 4.737], [2.604, 7.65, 6.88], [9.128, 9.596, 3.594], [7.775, 9.662, 8.444], [0.751, 0.733, 2.234], [1.405, 9.246, 4.851], [1.723, 6.556, 1.911], [5.984, 9.907, 2.776], [9.283, 2.622, 2.221], [4.027, 1.225, 1.836], [7.236, 6.496, 9.686], [8.832, 2.57, 10.242], [2.124, 4.052, 4.606], [3.314, 1.314, 7.353], [4.765, 7.165, 8.835], [0.05, 8.775, 10.599], [9.331, 0.979, 4.728], [2.261, 5.43, 9.097], [0.429, 3.147, 10.499], [10.157, 5.523, 2.242]], "Y": [[2.755, 10.607, 6.074], [8.025, 1.424, 0.848], [4.966, 2.785, 0.533], [10.501, 9.738, 8.508], [3.538, 6.112, 5.645], [2.519, 0.788, 9.321], [7.864, 9.221, 1.833], [4.437, 4.923, 8.854], [6.25, 2.909, 6.965], [10.937, 10.656, 3.916], [2.311, 2.248, 2.877], [4.3, 10.156, 0.966], [2.122, 4.395, 0.114], [3.993, 6.022, 1.929], [8.982, 5.034, 6.181], [2.803, 8.343, 9.074], [6.801, 7.481, 7.604], [7.936, 5.871, 2.432], [5.195, 0.712, 3.71], [7.917, 0.091, 6.508]], "Zr": [[5.602, 8.541, 4.463], [10.482, 2.1, 5.981], [10.401, 2.249, 9.058], [5.666, 7.291, 10.771], [0.638, 7.639, 6.182], [2.153, 8.301, 3.182], [7.795, 4.566, 9.553], [10.158, 3.904, 0.939], [8.814, 8.206, 5.01], [10.871, 7.304, 0.966], [0.379, 10.566, 0.656], [2.604, 2.771, 6.19], [0.333, 5.627, 8.622], [0.494, 5.14, 3.785], [8.082, 2.602, 3.982], [6.227, 10.656, 9.355]]}}, "run_times": ["melt and quench on the learned potential PET-MAD-S 1.6 (with VASP's single points, to correct its pressure), 6 runs (98 to 103 atoms): 5,870 to 12,470 s each on 4 vCPUs (AMD EPYC).", "r²SCAN+rVV10 relaxation in VASP, 6 runs (98 to 103 atoms): 343 to 1,513 s each on 16 vCPUs (AMD EPYC, Intel Xeon).", "r²SCAN response to a field in VASP, 4 runs (98 to 103 atoms): 2,246 to 3,095 s each on 16 vCPUs (AMD EPYC).", "r²SCAN+rVV10 force constants in VASP, 4 runs (98 to 103 atoms): 531 to 846 s each on 16 vCPUs (AMD EPYC, Intel Xeon).", "r²SCAN+rVV10 elastic constants in VASP, 6 runs (98 to 103 atoms): 692 to 1,309 s each on 16 vCPUs (AMD EPYC, Intel Xeon).", "HSE06 levels in VASP, 4 runs (98 to 103 atoms): 241 to 478 s each on 16 vCPUs (AMD EPYC, Intel Xeon).", "r²SCAN optical spectrum in VASP, 4 runs (98 to 103 atoms): 760 to 1,082 s each on 16 vCPUs (AMD EPYC)."]}